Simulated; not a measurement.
{"material": "amorphous Si₅₃B₄₇ at 2.292 g/cm³", "family": "covalent amorphous films", "design": {"base": "B", "second": "Si", "second_percent": 53, "third": null, "third_percent": 0, "fourth": null, "fourth_percent": 0, "packing": 97}, "nominal_atomic_percent": {"B": 47.0, "Si": 53.0}, "method": "One cell of this glass, which learned potentials quenched from the melt and DFT then relaxed. One cell's values scatter about the glass's. Springs hindered gas molecules from forming while it was hot, and where there is Si they also hinder any O from bonding to C or H. The density is an input. So fast a quench leaves far more dangling bonds than a real film has, and the composition may really crystallise or unmix. VASP then calculated the cells in r²SCAN+rVV10 at one k-point, without spin. A cell counts as relaxed if no force is over 0.15 eV/Å. A learned potential proposes how the ions follow a strain or a field, and directions in which it slides are pinned. That can leave one cell's modulus a fifth too high. The moduli are Voigt's averages, an upper bound. Neighbours are counted within 0.4 Å of the sum of their covalent radii but not across four-membered rings, and their means are over the atoms other than hydrogen. The mean bond length averages each kind of bond's median, and leaves out bonds to hydrogen. The formation energy is from the elements' crystals and molecules, whose runs had their own cutoff and k-meshes, with no correction. The electrons' responses are plain r²SCAN's. The spectrum is of independent electrons on a finer mesh, with the empty bands raised by HSE06's shift. The index is at 633 nm, from ε∞ in a finite field, with that spectrum's dispersion. A defect's absorption can pull a cell's index below √ε∞.", "check_against_measurements": {"summary": "Against measurements on deposited films, at their measured densities, this method's mean error, and its root-mean-square error in a change, were: Young's modulus 15% high and 31% (9 cases, and 4 with no value); index 31% high and 76% (10 cases, and 7 with no value); dielectric constant κ 4% low and 23% (13 cases, and 1 with no value). Over amorphous materials of all sorts, they were 1% high and 2% for 50 bond lengths, and 1% high and 13% for 53 coordination numbers. The index did no better than predicting no change. No formation energy or thermal conductivity was compared.", "properties": {"Young's modulus": {"bar": "missed, with an error in a change of 31%, against a bar of 22% and 143% for predicting no change", "least_change_taken_as_resolved": "37%"}, "dielectric constant κ": {"bar": "missed, with an error in a change of 23%, against a bar of 15% and 40% for predicting no change", "least_change_taken_as_resolved": "27%"}, "mean bond length": {"bar": "missed, with an error in a change of 2.7% among films, against a bar of 2% and 22% for predicting no change", "least_change_taken_as_resolved": "4%"}, "mean coordination number": {"bar": "missed, with an error in a change of 13% (15% among films), against a bar of 10% and 69% for predicting no change", "least_change_taken_as_resolved": "17%"}}, "failed": {"refractive index": "an error in a change of 76%, against a bar of 3.5% and 18% for predicting no change"}}, "atoms_in_the_cell": {"B": 48, "Si": 54}, "density_g_per_cm3": 2.292, "youngs_modulus_gpa": 147.863, "mean_coordination": 4.706, "mean_bond_length_angstrom": 2.064, "formation_energy_ev_per_atom": 0.305, "pressure_gpa": -3.091, "bulk_modulus_gpa": 96.849, "shear_modulus_gpa": 59.357, "hse06_gap_between_levels_at_gamma_ev": 0.231, "failures": ["It gave no response to a field. The electrons didn't reach self-consistency."], "structure_from_the_learned_potential": {"cubic_cell_side_angstrom": 11.382, "positions_angstrom": {"B": [[1.163, 2.384, 5.391], [1.841, 3.242, 6.772], [2.246, 4.965, 6.258], [6.241, 5.242, 1.809], [10.382, 2.256, 7.84], [10.41, 1.372, 1.122], [10.654, 10.141, 8.693], [10.644, 6.774, 0.612], [4.432, 8.19, 2.307], [3.749, 6.554, 2.668], [10.81, 2.027, 9.492], [5.112, 4.788, 6.848], [1.22, 3.447, 3.945], [6.17, 0.009, 1.245], [7.974, 9.491, 5.383], [6.292, 9.327, 5.627], [5.872, 2.182, 5.086], [11.286, 4.643, 4.189], [4.077, 7.007, 1.0], [6.179, 8.043, 2.618], [5.715, 1.087, 3.862], [4.474, 5.341, 1.562], [6.849, 0.069, 2.868], [0.317, 10.409, 10.124], [9.596, 7.338, 8.759], [5.595, 8.017, 0.933], [8.808, 7.93, 5.439], [10.832, 0.37, 2.402], [3.803, 7.132, 8.011], [11.046, 2.946, 4.663], [4.981, 6.525, 6.963], [5.057, 5.368, 3.266], [11.253, 2.983, 6.516], [5.047, 7.131, 3.617], [1.572, 5.119, 4.582], [3.59, 5.583, 7.109], [6.898, 6.871, 1.485], [2.513, 3.656, 5.142], [6.551, 6.382, 3.159], [9.294, 9.014, 9.166], [7.286, 8.069, 6.097], [0.786, 6.263, 1.315], [0.808, 1.166, 1.273], [10.675, 8.483, 8.032], [10.334, 4.176, 5.597], [5.594, 6.275, 0.465], [10.014, 10.049, 10.397], [5.154, 0.042, 2.727]], "Si": [[2.283, 7.017, 0.086], [3.015, 0.939, 9.687], [8.346, 6.508, 4.05], [5.047, 0.933, 6.579], [10.614, 0.258, 7.231], [1.808, 6.575, 3.176], [1.338, 0.448, 5.965], [0.175, 5.697, 6.125], [2.789, 5.958, 9.324], [9.926, 5.987, 10.233], [7.185, 9.401, 9.202], [3.906, 10.169, 10.097], [9.574, 3.218, 1.551], [8.395, 6.679, 7.25], [7.373, 3.7, 0.932], [6.886, 0.007, 7.923], [1.723, 2.738, 2.104], [5.949, 9.771, 11.312], [0.824, 8.51, 4.243], [4.349, 2.608, 10.509], [8.072, 4.521, 10.145], [7.758, 1.21, 4.336], [1.216, 4.469, 0.464], [6.265, 7.353, 8.321], [3.653, 10.113, 2.713], [1.68, 10.713, 1.559], [4.418, 10.037, 6.169], [8.499, 4.852, 5.723], [1.07, 9.077, 8.708], [4.585, 3.91, 4.823], [10.725, 7.929, 6.071], [1.154, 4.731, 8.112], [7.614, 1.356, 9.698], [11.133, 9.791, 2.562], [8.404, 3.005, 8.254], [4.557, 4.367, 8.924], [11.264, 3.949, 9.967], [0.806, 0.945, 10.58], [9.867, 1.832, 3.449], [3.43, 3.75, 0.922], [3.38, 9.078, 8.073], [10.309, 8.79, 0.646], [6.099, 5.739, 9.986], [5.31, 7.632, 5.441], [2.854, 1.535, 7.436], [6.284, 1.736, 0.189], [6.694, 3.542, 6.437], [6.988, 9.631, 3.597], [1.886, 9.307, 11.004], [10.63, 5.231, 2.258], [9.592, 0.641, 10.756], [2.493, 10.093, 4.779], [8.498, 11.254, 6.184], [8.896, 7.087, 1.726]]}}, "structure_relaxed_by_dft": {"cubic_cell_side_angstrom": 11.382, "positions_angstrom": {"B": [[1.145, 2.37, 5.374], [1.817, 3.213, 6.783], [2.229, 4.982, 6.267], [6.241, 5.247, 1.831], [10.339, 2.297, 7.87], [10.338, 1.424, 1.21], [10.665, 10.14, 8.713], [10.587, 6.748, 0.617], [4.412, 8.187, 2.287], [3.727, 6.556, 2.652], [10.79, 2.007, 9.503], [5.058, 4.73, 6.853], [1.207, 3.458, 3.948], [6.263, 11.361, 1.245], [7.969, 9.583, 5.347], [6.283, 9.349, 5.532], [5.859, 2.162, 5.131], [11.273, 4.672, 4.194], [4.073, 7.011, 0.982], [6.153, 8.053, 2.609], [5.788, 1.022, 3.914], [4.469, 5.337, 1.563], [6.9, 0.146, 2.83], [0.397, 10.441, 10.071], [9.599, 7.316, 8.708], [5.589, 8.007, 0.926], [8.849, 7.995, 5.396], [10.675, 0.344, 2.431], [3.853, 7.136, 7.984], [11.02, 2.975, 4.656], [5.017, 6.476, 6.939], [5.04, 5.38, 3.282], [11.23, 2.926, 6.496], [5.008, 7.148, 3.612], [1.578, 5.121, 4.583], [3.564, 5.618, 7.129], [6.885, 6.891, 1.488], [2.495, 3.645, 5.139], [6.53, 6.403, 3.184], [9.341, 9.007, 9.178], [7.32, 8.138, 5.99], [0.822, 6.294, 1.278], [0.749, 1.171, 1.264], [10.703, 8.465, 8.043], [10.321, 4.193, 5.63], [5.59, 6.26, 0.469], [10.074, 10.08, 10.419], [5.231, 11.311, 2.8]], "Si": [[2.307, 7.02, 0.019], [3.066, 0.907, 9.705], [8.328, 6.537, 4.072], [5.059, 0.89, 6.649], [10.615, 0.283, 7.273], [1.802, 6.568, 3.158], [1.334, 0.432, 5.965], [0.182, 5.723, 6.098], [2.788, 5.896, 9.292], [9.882, 5.995, 10.204], [7.186, 9.342, 9.223], [3.987, 10.159, 10.069], [9.546, 3.283, 1.553], [8.296, 6.718, 7.253], [7.35, 3.703, 0.96], [6.89, 11.361, 7.99], [1.742, 2.711, 2.116], [6.006, 9.748, 11.322], [0.831, 8.514, 4.217], [4.383, 2.587, 10.502], [8.054, 4.498, 10.161], [7.753, 1.32, 4.422], [1.206, 4.425, 0.469], [6.253, 7.288, 8.402], [3.643, 10.123, 2.672], [1.703, 10.701, 1.463], [4.407, 10.018, 6.113], [8.471, 4.888, 5.737], [1.115, 9.064, 8.699], [4.566, 3.886, 4.85], [10.761, 7.958, 6.05], [1.131, 4.687, 8.137], [7.59, 1.341, 9.72], [11.139, 9.814, 2.541], [8.367, 3.009, 8.286], [4.524, 4.295, 8.896], [11.271, 3.913, 9.964], [0.883, 0.972, 10.562], [9.813, 1.866, 3.447], [3.436, 3.745, 0.906], [3.443, 9.076, 8.057], [10.339, 8.79, 0.618], [6.056, 5.66, 10.009], [5.315, 7.624, 5.435], [2.843, 1.51, 7.463], [6.29, 1.726, 0.232], [6.705, 3.546, 6.464], [6.935, 9.667, 3.542], [1.967, 9.308, 10.957], [10.681, 5.26, 2.249], [9.592, 0.694, 10.784], [2.487, 10.111, 4.731], [8.484, 11.312, 6.218], [8.889, 7.053, 1.761]]}}, "run_times": ["melt and quenches on learned NEPs in LAMMPS, and an anneal on PET-MAD-S 1.6, 6 runs (98 to 102 atoms): 4,352 to 4,834 s each on 4 vCPUs (AMD EPYC).", "r²SCAN+rVV10 relaxation in VASP, 6 runs (98 to 102 atoms): 378 to 835 s each on 16 vCPUs (AMD EPYC).", "r²SCAN response to a field in VASP, with no result, 2 runs: 32 to 2,284 s each on 16 vCPUs (AMD EPYC, Intel Xeon).", "r²SCAN+rVV10 elastic constants in VASP, 6 runs (98 to 102 atoms): 551 to 1,012 s each on 16 vCPUs (AMD EPYC, Intel Xeon).", "HSE06 levels in VASP, 4 runs (98 to 102 atoms): 63 to 81 s each on 16 vCPUs (AMD EPYC, Intel Xeon).", "r²SCAN optical spectrum in VASP, 4 runs (98 to 102 atoms): 220 to 437 s each on 16 vCPUs (AMD EPYC, Intel Xeon).", "r²SCAN response to a field in VASP, 2 runs (98 to 102 atoms): 1,134 to 2,135 s each on 16 vCPUs (AMD EPYC, Intel Xeon).", "r²SCAN+rVV10 force constants in VASP, 2 runs (98 to 102 atoms): 586 to 591 s each on 16 vCPUs (AMD EPYC, Intel Xeon)."]}